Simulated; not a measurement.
{"formula": "FePd5Cu4", "space_group": "P4/mmm", "property": "Bader charges", "method": {"name": "r²SCAN, with Bader's analysis of the density", "program": "our DFT code", "known_error": "In our tests on over 100 crystals, our DFT code's and VASP's mean charges of an element differed by 0.01 e in the median, and by about 0.3 e at most, in perchlorates, where our DFT code's match a calculation with all the electrons."}, "notes": ["Sites are numbered by element in the order of the structure's list, and are given only where an element's atoms differ by 0.05 e or more.", "A Bader charge is not an oxidation state: in a salt it's usually smaller, and in an alloy it also counts how the atoms share the space.", "Our own script averages the atoms' charges, and gives any maximum of the density on a bond between two like atoms of a non-metal or metalloid to those atoms.", "Electrons between the atoms, as in an electride, count as an atom's unless the density has a maximum there.", "The remaining notes are on the crystal's structure and ground state.", "r²SCAN puts the magnetic metals Cr, Fe and Co too low in energy beside many of their compounds, so one that has been made can seem unstable, most of all where that element is among its competing phases.", "r²SCAN can give a metal moments that are too large, or that the real one lacks, and can choose the wrong order."], "caution": "The crystal's structure or ground state is in some doubt; see the notes after the results.", "structure": {"cell": {"a": 3.02, "c": 14.651}, "sites": [["Fe", "1a", 0, 0, 0], ["Pd", "1d", 0.5, 0.5, 0.5], ["Pd", "2h", 0.5, 0.5, 0.1003], ["Pd", "2h", 0.5, 0.5, 0.3006], ["Cu", "2g", 0, 0, 0.203], ["Cu", "2g", 0, 0, 0.4009]], "relaxed_in": "r²SCAN", "starting_structure": "a calculated one from the Open Quantum Materials Database"}, "values": {"mean_charges_e": {"Fe": 0.78, "Pd": -0.34, "Cu": 0.23}, "charges_of_unlike_sites_e": {"Pd1": -0.26, "Pd2": -0.46, "Pd3": -0.27}, "mean_basin_volumes_Å3": {"Fe": 10.4, "Pd": 15.9, "Cu": 11.0}}, "ground_state": {"method": "r²SCAN", "program": "our DFT code", "energy_above_hull_meV_per_atom": 14, "magnetic_order": "ferromagnetic", "kind_of_order_is_decided_in_this_method": false}, "notes_on_the_results": {"notes": ["The remaining notes are on the crystal's structure and ground state.", "The magnetic order is undecided, since the lowest states are too close to rank with confidence."]}, "run_times": {"this_property": ["Our DFT code, r²SCAN single point with Bader charges (10 atoms, 676 k-points, spin-polarised): 1.8 min on 4 vCPUs (AMD EPYC)."]}}